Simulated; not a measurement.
{"formula": "CsThSe2F", "space_group": "P2_1/m", "property": "orbital make-up of the electronic states", "method": {"name": "r²SCAN+rVV10, with Löwdin's projections of the states", "program": "our DFT code", "known_error": "In our tests on 61 crystals, our DFT code and VASP agreed within 0.05 eV on a centre and 1 point on a share nine times in ten, but another choice of orbitals often changes a share by 10 to 60% of itself, and typically moves a centre by 0.1 eV, or by 0.3 for an early metal's d and 0.7 for a metal's p."}, "notes": ["Our DFT code projects the states on free atoms' orbitals, made orthogonal by Löwdin's method, and our own script averages over energy, so counts and shares are approximate.", "A shell's centre is the mean energy of the middle 80% of its filled states, over all its element's atoms, and its marks are the means around their 10% and 90% points. Its count includes its share of the bonds, so a formally empty shell has one too.", "What a shell has below the lowest energy that is counted, as in the 2s bands of N, O and F, is left out, so its count can be short.", "Energies are from the valence-band top, and states are counted down to −12 eV, or −17 for Cs 5p. A shell may have gaps between its marks, so its centre is a mean and needn't be a level. Weight in a distant band can pull a mark far out, and the centre too.", "The shares of the highest filled and the lowest empty state are means over any states that are degenerate with them. Those within 0.3 eV can differ, since a flatter band nearby can outweigh that state.", "In reality the 5f states of Th are much changed by spin–orbit coupling and by correlation, which are left out, so their figures are only a rough guide.", "The rest of the states lies in shells that aren't named, such as most elements' outer s, or in no orbital, as between the atoms. Most metals' empty p shells aren't projected on, so their neighbours' counts and shares take in part of that weight.", "The empty d shell of Cs isn't projected on, so the other atoms' shares take in part of that weight.", "The d shell of Th is wide enough to take in part of the neighbours' states, so its weight in the filled states can be too high.", "The f shell of Th is empty in the free atom, so its count is mixed in from other states, and its weight in the filled states depends much on the projection.", "r²SCAN puts the empty f levels of Th too low, so their share of the lowest empty states can be too high.", "These states are calculated without spin–orbit coupling, which would split Cs 5p, Se 4p, Th 5f and Th 6d.", "The remaining notes are on the crystal's structure and ground state.", "The gap in r²SCAN+rVV10 is typically 20 to 30% too narrow, by our tests."], "values": {"filled_shells": {"Cs 5p": {"electrons_per_atom": 6.0, "centre_eV": -7.13, "lower_mark_eV": -7.3, "upper_mark_eV": -6.4}, "Th 6d": {"electrons_per_atom": 2.0, "centre_eV": -2.71, "lower_mark_eV": -10.0, "upper_mark_eV": -0.6}, "Th 5f": {"electrons_per_atom": 0.6, "centre_eV": -1.28, "lower_mark_eV": -5.4, "upper_mark_eV": -0.1}, "Se 4p": {"electrons_per_atom": 4.7, "centre_eV": -0.89, "lower_mark_eV": -2.0, "upper_mark_eV": -0.2}, "F 2p": {"electrons_per_atom": 5.5, "centre_eV": -4.52, "lower_mark_eV": -5.1, "upper_mark_eV": -4.4}}, "shares_within_0.3_eV_of_the_valence_band_top_percent": {"Se 4p": 86, "Th 5f": 7, "Th 6d": 3, "the rest": 3}, "shares_within_0.3_eV_of_the_conduction_band_bottom_percent": {"Th 6d": 57, "Th 5f": 19, "Se 4p": 10, "the rest": 13}, "shares_of_the_highest_filled_state_percent": {"Se 4p": 86, "Th 5f": 9, "Th 6d": 1, "the rest": 3}, "shares_of_the_lowest_empty_state_percent": {"Th 6d": 64, "Se 4p": 9, "Th 5f": 8, "the rest": 18}}, "structure": {"cell": {"a": 8.247, "b": 4.358, "c": 9.701, "beta": 107.55}, "sites": [["Cs", "2e", 0.2051, 0.25, 0.306], ["Th", "2e", 0.3155, 0.25, 0.8222], ["Se", "2e", 0.6772, 0.25, 0.3692], ["Se", "2e", 0.6879, 0.25, 0.9686], ["F", "2e", 0.0417, 0.25, 0.7675]], "relaxed_in": "r²SCAN+rVV10", "starting_structure": "a calculated one from the Alexandria database"}, "ground_state": {"method": "r²SCAN+rVV10", "program": "our DFT code", "energy_above_hull_meV_per_atom": 27, "magnetic_order": "none"}, "notes_on_the_results": {"notes": ["The highest energy at which Cs 5p holds most of the states is −6.91 eV, and the next band begins 2.05 eV above that."]}, "run_times": {"this_property": ["Our DFT code, r²SCAN+rVV10 single point with density of states (10 atoms, 72 k-points, 546-point k-mesh for the density of states): 43 s on 16 vCPUs (Intel Xeon)."]}}